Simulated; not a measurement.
{"conductor": "Ir (fcc)", "space_group": "Fm-3m (225)", "shape": "a free-standing wire along [100]", "atoms_in_the_bare_cut's_repeat": "Ir21", "nominal_diameter_nm_at_r²SCAN's_lattice": 1.0, "series": ["The wires of Ir (fcc) along [100]"], "about": "The ballistic conductance counts the channels that are open along the current, with the atoms at rest. It's the most that this perfect periodic structure could pass, with ideal contacts, and isn't a resistivity: a real line conducts far less once it's longer than a mean free path, and roughness can scatter its surface's states most.", "method": "Plane-wave PAW DFT in VASP, in r²SCAN, PBEsol, RPBE and PBEsol+SOC, at 450 eV, with the datasets Ir, about 11 Å of vacuum and no dipole correction. The structure is r²SCAN's, and in PBEsol and RPBE it's scaled evenly to that method's own bulk volume, without being relaxed again. PBEsol+SOC adds spin–orbit coupling to PBEsol's converged potential, without further self-consistency. The self-consistent run, which gives the work function, has a Gaussian smearing of 0.06 eV, and k-points that span 60 Å or more. In its fixed potential we took the bands and their slopes at 51 k-points in r²SCAN, on a mesh that is 3 times as fine near the Fermi level. Our own script then continued each level linearly across its cell of that mesh, found the chemical potential at 300 K, and averaged the number of open channels over the electrons' energies. The bulk's values are calculated likewise, along the same direction. The nominal diameter and cross-section are those of a cylinder that holds the conductor's atoms at the bulk's mean volume for an atom. The excess energy is at 0 K, over as much of the bulk crystal as its atoms make. 1 fΩ m² is 10⁻¹⁵ Ω m², and one quantum is 77.5 µS.", "structure_found_by": "Of the round cuts of about this diameter through the crystal, we took the one that breaks the fewest bonds for its girth, by a count of bonds and not by DFT. It keeps r²SCAN's bulk lattice along its axis, in the shortest repeat. PBEsol relaxed all its atoms, both as cut and from a shaken start with no symmetry. The shaken one ended no lower, to within 7 meV, so r²SCAN then relaxed the other. Longer repeats and other packings weren't searched, so it needn't be the lowest form, and a real wire might reconstruct or break up. r²SCAN's relaxation has 0.1 eV of smearing, and k-points that span 40 Å or more. With those it also tried a start with parallel moments and one with mixed signs. No moment of 0.1 μB stayed that lowers the cell by 3 meV, so the final runs start with no spin. r²SCAN was also searched again with its final run's settings, from parallel and mixed moments, and the lowest settled state is taken if it's over 3 meV lower, in that method alone and with no further relaxation.", "tests": "Our sums gave free electrons' exact conductance within 1% in one, two and three dimensions, but they can miscount at a node or a small gap, usually upwards, unless the mesh there is very fine. Several metals' bulk conductances are within about 1% of those that a second code, our DFT code, gave by another method, and CoSi's and CuAl2's within 3%. A finer mesh moved most tested bulks' by at most about 1%. In six wires, of Cu, Ru, Mo, NiAl, CoSi and NbAs, a cutoff of 600 eV, 5 Å more vacuum or denser k-points in the self-consistent run moved r²SCAN's conductance by at most 1.3%, its excess energy by 0.2% and its work function by 0.09 eV (2%). Two other settings matter more. ", "lab_check": "The conductance hasn't been checked against measurements. The work functions missed our check, on 24 clean faces of ten elements, in films of 1.5 nm or more, against Derry, Kern and Worth's recommended values (as arXiv:1902.07811 quotes them). On average r²SCAN's were 0.28 eV (5.9%) off, PBEsol's 0.20 eV (4.2%) and RPBE's 0.41 eV (8.7%), mostly too low, where our mark was 5%. Their changes between faces were 38 to 43% off, against a mark of 35%, though about 89% had the right sign.", "results": {"r²SCAN": {"ballistic_conductance_along": {"[100]": {"in_quanta_of_2e2_over_h": 8.78, "per_area_of_the_cross_section_per_fOhm_m2": 0.873, "the_bulk's_per_fOhm_m2": 2.02, "over_the_bulk's": 0.431, "quanta_with_the_chemical_potential_shifted_by_eV": {"-0.2": 12.4, "-0.1": 12.3, "+0.1": 7.3, "+0.2": 7.74}, "conductivity_over_the_bulk's_if_all_states_had_one_lifetime": 0.204}}, "density_of_states_at_the_chemical_potential_per_eV_and_atom_of_the_conductor": 0.737, "the_bulk's_density_of_states": 0.876, "work_function_eV": 5.16, "excess_energy_eV_per_atom": 1.191, "excess_energy_per_nominal_surface_J_m2": 3.32}, "PBEsol": {"lengths_scaled_by": 0.9951, "ballistic_conductance_along": {"[100]": {"in_quanta_of_2e2_over_h": 8.62, "per_area_of_the_cross_section_per_fOhm_m2": 0.866, "the_bulk's_per_fOhm_m2": 2.06, "over_the_bulk's": 0.421, "quanta_with_the_chemical_potential_shifted_by_eV": {"-0.2": 12.3, "-0.1": 12.4, "+0.1": 6.91, "+0.2": 7.24}, "conductivity_over_the_bulk's_if_all_states_had_one_lifetime": 0.194}}, "density_of_states_at_the_chemical_potential_per_eV_and_atom_of_the_conductor": 0.827, "the_bulk's_density_of_states": 0.895, "work_function_eV": 5.22, "excess_energy_eV_per_atom": 1.257, "excess_energy_per_nominal_surface_J_m2": 3.54}, "RPBE": {"lengths_scaled_by": 1.0091, "ballistic_conductance_along": {"[100]": {"in_quanta_of_2e2_over_h": 8.52, "per_area_of_the_cross_section_per_fOhm_m2": 0.832, "the_bulk's_per_fOhm_m2": 2.01, "over_the_bulk's": 0.414, "quanta_with_the_chemical_potential_shifted_by_eV": {"-0.2": 11.7, "-0.1": 12.4, "+0.1": 6.7, "+0.2": 7.08}, "conductivity_over_the_bulk's_if_all_states_had_one_lifetime": 0.187}}, "density_of_states_at_the_chemical_potential_per_eV_and_atom_of_the_conductor": 0.89, "the_bulk's_density_of_states": 0.967, "work_function_eV": 4.99, "excess_energy_eV_per_atom": 1.015, "excess_energy_per_nominal_surface_J_m2": 2.78}, "PBEsol+SOC": {"lengths_scaled_by": 0.9951, "ballistic_conductance_along": {"[100]": {"in_quanta_of_2e2_over_h": 7.9, "per_area_of_the_cross_section_per_fOhm_m2": 0.794, "the_bulk's_per_fOhm_m2": 1.95, "over_the_bulk's": 0.407, "quanta_with_the_chemical_potential_shifted_by_eV": {"-0.2": 9.16, "-0.1": 8.34, "+0.1": 6.22, "+0.2": 6.43}, "conductivity_over_the_bulk's_if_all_states_had_one_lifetime": 0.157}}, "density_of_states_at_the_chemical_potential_per_eV_and_atom_of_the_conductor": 1.13, "the_bulk's_density_of_states": 0.91}}, "agreement_on_the_conductance_per_area": {"[100]": {"range_across_methods_as_percent_of_their_mean": 9, "it_is": "below the bulk's in every method"}}, "inside_the_wire": {"about": "In r²SCAN. The shares of the conductance along [100] weigh each state by its projections on the atoms' spheres, which favour d orbitals.", "a_bond_joins_atoms_of_the_ideal_cut_within_A": 3.27, "percent_of_the_bulk's_bonds_lost": 27, "mean_change_in_a_bond's_length_percent": -2.0, "widest_distance_across_between_nuclei_A": 8.3, "percent_of_atoms_that_lost_a_bond": 76, "percent_of_the_conductance_on_those": 87}, "structure_in_r²SCAN": {"repeat_A": [[3.8524, 0.0, 0.0]], "currents'_directions": {"[100]": [1.0, 0.0, 0.0]}, "atoms_A": [["Ir", 0.0, 4.9, 8.487], ["Ir", 1.926, 6.219, 7.168], ["Ir", 1.926, 3.581, 9.806], ["Ir", 1.926, 6.219, 9.806], ["Ir", 1.926, 3.581, 7.168], ["Ir", 0.0, 7.742, 8.487], ["Ir", 0.0, 4.9, 5.645], ["Ir", 0.0, 4.9, 11.33], ["Ir", 0.0, 2.058, 8.487], ["Ir", 0.0, 7.532, 5.855], ["Ir", 0.0, 2.268, 11.119], ["Ir", 0.0, 7.532, 11.119], ["Ir", 0.0, 2.268, 5.855], ["Ir", 1.926, 8.821, 7.167], ["Ir", 1.926, 6.22, 4.566], ["Ir", 1.926, 8.821, 9.807], ["Ir", 1.926, 3.58, 4.566], ["Ir", 1.926, 6.22, 12.408], ["Ir", 1.926, 0.979, 7.167], ["Ir", 1.926, 3.58, 12.408], ["Ir", 1.926, 0.979, 9.807]]}, "run_times": ["r²SCAN relaxation of a bulk crystal, in VASP, 2 runs (1 atoms): 13 to 29 s each on 16 vCPUs (AMD EPYC).", "r²SCAN bands of a bulk crystal, in VASP (1 atoms): 200 s on 16 vCPUs (AMD EPYC).", "PBEsol relaxation of a bulk crystal, in VASP, 2 runs (1 atoms): 6 to 26 s each on 16 vCPUs (AMD EPYC).", "PBEsol bands of a bulk crystal, in VASP (1 atoms): 95 s on 16 vCPUs (AMD EPYC).", "RPBE relaxation of a bulk crystal, in VASP, 2 runs (1 atoms): 7 to 15 s each on 16 vCPUs (AMD EPYC).", "RPBE bands of a bulk crystal, in VASP (1 atoms): 379 s on 16 vCPUs (AMD EPYC).", "PBEsol bands with spin–orbit coupling of a bulk crystal, in VASP (1 atoms): 740 s on 16 vCPUs (AMD EPYC).", "PBEsol relaxation of a wire, in VASP, 2 runs (21 atoms): 197 to 295 s each on 32 vCPUs (AMD EPYC).", "r²SCAN relaxation of a wire, in VASP (21 atoms): 338 s on 32 vCPUs (AMD EPYC).", "r²SCAN single point of a wire, in VASP, 4 runs (21 atoms): 364 to 831 s each on 32 vCPUs (AMD EPYC, Intel Xeon).", "r²SCAN bands of a wire, in VASP (21 atoms): 1,176 s on 32 vCPUs (AMD EPYC).", "r²SCAN single point of a bulk crystal, in VASP (1 atoms): 31 s on 16 vCPUs (AMD EPYC).", "PBEsol bands of a wire, in VASP (21 atoms): 861 s on 32 vCPUs (AMD EPYC).", "PBEsol single point of a bulk crystal, in VASP (1 atoms): 22 s on 16 vCPUs (AMD EPYC).", "RPBE bands of a wire, in VASP (21 atoms): 726 s on 32 vCPUs (AMD EPYC).", "RPBE single point of a bulk crystal, in VASP (1 atoms): 18 s on 16 vCPUs (Intel Xeon).", "PBEsol bands with spin–orbit coupling of a wire, in VASP (21 atoms): 2,614 s on 32 vCPUs (AMD EPYC)."]}